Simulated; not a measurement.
{"formula": "Na3MoO4F", "space_group": "Pnma", "property": "electric field gradients and quadrupole couplings", "method": {"name": "r²SCAN", "program": "dft", "known_error": "In our tests on 74 crystals, 83 quadrupole couplings of various elements lay typically 10% from the measured ones, and within 25% four times in five, though small ones can be far off."}, "notes": ["The gradients are for atoms at rest. Vzz is the tensor's principal value of largest size. A coupling is the size of eQVzz/h, for the isotope's tabulated quadrupole moment Q (Stone, IAEA, INDC(NDS)-0833, 2021). A site's number counts its element's sites in the structure's order.", "The remaining notes are on the crystal's structure and ground state.", "In a wide-gap oxide of Ti, V, Nb, Ta, Mo or W, the gap in r²SCAN is typically 0 to 15% below the measured edge of absorption, by our tests."], "values": {"sites": {"Na1": {"Vzz_1e21_V_per_m2": -0.92, "asymmetry": 0.64, "Vzz_axis": "towards a neighbouring F", "isotope": "23Na", "quadrupole_coupling_size_MHz": 2.3, "highest_NQR_line_MHz": 1.23}, "Na2": {"Vzz_1e21_V_per_m2": 0.68, "asymmetry": 0.48, "Vzz_axis": "at 79° to its shortest bond (to F)", "isotope": "23Na", "quadrupole_coupling_size_MHz": 1.7, "highest_NQR_line_MHz": 0.882}, "Mo": {"Vzz_1e21_V_per_m2": -0.33, "asymmetry": 0.62, "isotope": "95Mo", "quadrupole_coupling_size_MHz": 0.173, "highest_NQR_line_MHz": 0.049}, "O1": {"Vzz_1e21_V_per_m2": 1.41, "asymmetry": 0.28, "isotope": "17O", "quadrupole_coupling_size_MHz": 0.87, "highest_NQR_line_MHz": 0.257}, "O2": {"Vzz_1e21_V_per_m2": 1.15, "asymmetry": 0.3, "isotope": "17O", "quadrupole_coupling_size_MHz": 0.715, "highest_NQR_line_MHz": 0.211}, "O3": {"Vzz_1e21_V_per_m2": 1.3, "asymmetry": 0.12, "isotope": "17O", "quadrupole_coupling_size_MHz": 0.808, "highest_NQR_line_MHz": 0.242}, "F": {"Vzz_1e21_V_per_m2": -1.76, "asymmetry": 0.06}}}, "structure": {"cell": {"a": 5.544, "b": 7.48, "c": 12.807}, "sites": [["Na", "4c", 0.2259, 0.25, 0.1074], ["Na", "8d", 0.2251, 0.54, 0.8204], ["Mo", "4c", 0.2087, 0.25, 0.5844], ["O", "4c", 0.3228, 0.25, 0.4558], ["O", "4c", 0.3883, 0.25, 0.9201], ["O", "8d", 0.189, 0.5573, 0.1508], ["F", "4c", 0.0044, 0.25, 0.268]], "relaxed_in": "r²SCAN", "starting_structure": "a calculated one from the Materials Project"}, "ground_state": {"method": "r²SCAN", "program": "dft", "energy_above_hull_meV_per_atom": 15, "magnetic_order": "none"}, "run_times": {"this_property": ["r²SCAN single point with electric field gradients (36 atoms, 105 k-points): 13 s on 16 vCPUs (AMD EPYC)."]}}